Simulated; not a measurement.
{"formula": "Y6ZnGe2S14", "space_group": "P3", "property": "effective masses", "method": {"name": "r²SCAN without spin–orbit coupling or phonons, as the bare bands' conductivity masses, averaged over each edge's carriers at 300 K", "program": "The DFT code and BoltzTraP2 26.3.1", "known_error": "In our tests against HSE06 with spin–orbit coupling, r²SCAN's mean masses were 8% off for the electrons of 12 semiconductors and 13% off for the holes of nine, which were mostly too light."}, "notes": ["A carrier's mass is the harmonic mean over directions.", "The distance to the next band is the least at one k-point, among the states within 0.1 eV of the edge.", "Coordinates of k are in the reciprocal axes of the conventional cell.", "The remaining notes are on the crystal's structure and ground state.", "The gap in r²SCAN is typically 20 to 30% too narrow, by our tests."], "structure": {"cell": {"a": 9.746, "c": 5.917}, "sites": [["Y", "3d", 0.1428, 0.3592, 0], ["Y", "3d", 0.3591, 0.2178, 0.5086], ["Zn", "1a", 0, 0, 0.2921], ["Ge", "1b", "1/3", "2/3", 0.4222], ["Ge", "1c", "2/3", "1/3", 0.9335], ["S", "1b", "1/3", "2/3", 0.7943], ["S", "1c", "2/3", "1/3", 0.3043], ["S", "3d", 0.1015, 0.251, 0.5592], ["S", "3d", 0.0963, 0.5727, 0.2647], ["S", "3d", 0.2483, 0.1457, 0.0785], ["S", "3d", 0.5227, 0.0965, 0.7744]], "relaxed_in": "r²SCAN", "starting_structure": "a calculated one from the Materials Project"}, "values": {"electron_mass_mₑ": 0.79, "electron_masses_by_direction_mₑ": {"in the ab plane": 1.3, "along c": 0.44}, "electron_density_of_states_mass_mₑ": 1.3, "effective_density_of_conduction_states_at_300_K_per_cm3": 3.8e+19, "conduction_bottom_at": "near k = (0, 0, 0.36)", "distance_to_the_next_conduction_band_eV": 0.33, "hole_mass_mₑ": 2.9, "hole_masses_by_direction_mₑ": {"in the ab plane": 2.3, "along c": 6.8}, "hole_density_of_states_mass_mₑ": 3.2, "effective_density_of_valence_states_at_300_K_per_cm3": 1.5e+20, "valence_top_at": "near k = (0, 0, 0.36)", "distance_to_the_next_valence_band_eV": 0.0}, "ground_state": {"method": "r²SCAN", "program": "dft", "energy_above_hull_meV_per_atom": 11, "magnetic_order": "none"}, "run_times": {"this_property": ["r²SCAN single point with band energies, 5 runs (23 atoms, 24 k-points): from 17 s (bands at 30 k-points) to 89 s (bands at 320 k-points) on 16 vCPUs (AMD EPYC), summing to 5.0 min.", "r²SCAN single point with band energies (23 atoms, 24 k-points, bands at 1 k-point): 14 s on 4 vCPUs (AMD EPYC).", "BoltzTraP2, band interpolation and Boltzmann transport (23 atoms, 7 bands, 443 irreducible k-points): 7 s on 4 vCPUs (AMD EPYC).", "Together these used 82 vCPU-minutes."]}}